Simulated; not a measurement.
{"title": "Later ligand exchange, on hydroxylated bixbyite In₂O₃(111), with 3.4 bridging OH per nm²: first GaMe₃ binds at O–H and loses Me as CH₄; and in this step the grafted group loses Me as CH₄ to another O–H", "sort": "later ligand exchange", "process": "Steps of this sort occur in a precursor's half-cycle of atomic layer deposition. These molecules and this surface are one of many combinations that were calculated for comparison, and need not be a working process.", "equation": "O–H* + O–GaMe₂* → (O)₂GaMe* + CH₄", "notation": "A star marks what is bound to the surface. The atoms before a grafted atom count the surface's hydrogens that its ligands have taken, and it may be bonded to more. Me is methyl.", "surface": "hydroxylated bixbyite In₂O₃(111), with 3.4 bridging OH per nm², carrying the product of O–H* + GaMe₃ → O–GaMe₂* + CH₄. Its Ga atom is bonded to one O and one OH of the face's own", "molecules": ["GaMe₃, trimethylgallium (TMGa)", "CH₄, methane"], "series": [{"series": "on several surfaces: first GaMe₃ binds at X–H and loses Me as CH₄; and in this step the grafted group loses Me as CH₄ to another X–H", "what_changes": "the surface", "here": "hydroxylated bixbyite In₂O₃(111), with 3.4 bridging OH per nm²"}, {"series": "on hydroxylated bixbyite In₂O₃(111), with 3.4 bridging OH per nm²: first MMe₃ binds at O–H and loses Me as CH₄; and in this step the grafted group loses Me as CH₄ to another O–H", "what_changes": "the central atom M", "here": "Ga"}, {"series": "on hydroxylated bixbyite In₂O₃(111), with 3.4 bridging OH per nm²: first GaL₃ binds at O–H and loses L as HL; and in this step the grafted group loses L as HL to another O–H", "what_changes": "the ligand L", "here": "Me"}, {"series": "on hydroxylated bixbyite In₂O₃(111), with 3.4 bridging OH per nm²: GaMe₃ loses one Me after another, the first as it arrives from the gas", "what_changes": "the number of ligands already lost", "here": 1}], "method": {"slab": "The slab was cut from the bulk crystal, with 3 trilayers, of which the lowest is held. Water was split on it, at places that were sought with the learned potential PET-MAD and ranked in r²SCAN+rVV10. Its back has the same ending, which is held too. The cell has r²SCAN+rVV10's own lattice constants. For this record DFT relaxed all but the 49 held atoms of the slab's 146 (GaIn₄₈C₂H₁₇O₇₈), in a periodic cell of 14.32 by 14.32 Å at 120° (1.78 nm²) that is 25 Å high.", "dft": "Plane-wave PAW DFT in our DFT code, with a cutoff of 540 eV (around which the plane waves fade out), the Γ point alone, Gaussian smearing of 0.01 eV and a dipole correction. Each gas is one molecule in a box, at the same cutoff. Structures were converged on r²SCAN+rVV10's own forces, to 0.03 eV/Å unless a doubt says otherwise, by our optimiser, in which a learned potential only chooses the next point. Each energy is then a single point with a search for lower electronic states, magnetic ones included. The values in HSE06-D3(BJ), rev-vdW-DF2, RPBE and ωB97M-V are such single points on r²SCAN+rVV10's structures, and not those methods' own minima or saddles. RPBE has no dispersion term, so can put a state that dispersion binds, as it does a large adsorbed molecule, far too high.", "search": "Paths were searched with the potential PET-MAD (PET-MAD-S 1.6, learned from r²SCAN without spin), with D3(BJ) added. From 16 choices of reacting atoms it relaxed 218 poses with the bonds half made, tried to climb from 32 of them to saddles, and drove the bonds from 20 other starts, and found 40 paths, repeats included. The choices were of these sorts: at an OH bonded to one Ga and one In, with that group's own hydrogen; at an OH bonded to three In, with that group's own hydrogen; at an OH bonded to three In, with the proton of a neighbour, an OH bonded to three In; at an O atom bonded to three In, with the proton of a neighbour, an OH bonded to three In. A second learned potential made 168 further searches for saddles. 6 of the lowest paths were then tried in DFT. The record gives one that runs downhill from the gas if there is one, and otherwise the lowest, preferring those without side reactions. Each saddle has a negative curvature in DFT, and was followed down on both sides. A lower path, or another reaction altogether, may exist.", "zero_point_terms": "They are harmonic, from the vibrations of 20 atoms at and around the reacting bonds, with all the others held. Each is for r²SCAN+rVV10's own states, and needn't suit a method whose value is between others.", "warnings": "The optimiser's points go through the program's interface for dynamics, which can warn of a trajectory's energy whenever the search jumps to an unrelated structure. A real change of electronic state at a given structure shows against its single point, and is then listed as a doubt."}, "known_errors": ["This sort of step missed our check against measurements. Against 4 measured apparent activation energies, of silanes with silica's OH and of water with Al–CH₃, with zero-point terms added, r²SCAN+rVV10 was off by 0.27 eV on average (31% of their mean size), and too low in 2. On the same structures the error was 0.26 eV (30%) in HSE06-D3(BJ), 0.28 eV (33%) in rev-vdW-DF2, 0.48 eV (56%) in RPBE. Of 5 differences over 0.3 eV between those cases, r²SCAN+rVV10 had the right sign in 3, and was off by 0.45 eV (55%) on average. One reference was measured in supercritical CO₂, and one is our slope through two measured rates. No barrier of a metal precursor, or on a nitride, was checked. As a rough test of energies, one molecule's ligand exchanges in r²SCAN+rVV10 released this share of a whole cycle's measured heat, which includes the film's condensation: 72% for Al₂O₃.", "In 97 random steps of this kind, searched with one potential, a second search with twice the tries found a path more than 0.1 eV lower, or one with no barrier, in 16, where barriers averaged 0.9 eV. Three slower ones hadn't ended, and neither search can find a mechanism that wasn't among its routes.", "On our structures, mostly of non-metals, VASP's single points repeated 133 of r²SCAN+rVV10's barriers to 0.008 eV on average (1% of their mean size), and 159 reaction energies to 0.012 eV (1%). A finer k-mesh moved such values by under 0.01 eV on average (under 1%), and by 0.17 eV at most.", "Energies are electronic ones, extrapolated to no smearing, with no zero-point, thermal or entropy terms and no spin–orbit coupling. They hold for this slab and coverage, and the slab's size wasn't varied for this case."], "doubts": ["Some of these results are doubtful; see the notes after them."], "reacting_bonds": {"site_and_mechanism": "at an O atom bonded to three In, with the proton of a neighbour, an OH bonded to three In", "bonds_to_form": ["H133–C139", "Ga138–O124"], "bonds_to_break": ["O127–H133", "Ga138–C139"]}, "outcome": "Two saddles were found on the path.", "values": [{"quantity": "barrier", "definition": "The energy of saddle 1 less that of the surface before the step. It's the path's largest rise from a minimum to a later saddle.", "eV": {"r²SCAN+rVV10": 1.5, "HSE06-D3(BJ)": 1.62, "rev-vdW-DF2": 1.38, "RPBE": 1.39, "ωB97M-V": 1.75}, "agreement": "The slab's 4 methods with dispersion span 0.37 eV, or 25% of r²SCAN+rVV10's value.", "zero_point_term_to_add_eV": {"r²SCAN+rVV10": -0.12}}, {"quantity": "reverse barrier", "definition": "The energy of saddle 1 less that of the path's end. It's the largest such rise on the way back from the path's end.", "eV": {"r²SCAN+rVV10": 0.59, "HSE06-D3(BJ)": 0.64, "rev-vdW-DF2": 0.65, "RPBE": 0.83, "ωB97M-V": 0.73}, "agreement": "The slab's 4 methods with dispersion span 0.14 eV, or 24% of r²SCAN+rVV10's value.", "zero_point_term_to_add_eV": {"r²SCAN+rVV10": -0.1}}, {"quantity": "reaction energy", "definition": "The energy of the products apart less that of the surface before the step. It's negative where the step releases energy. The surface after was relaxed from this path's end, and may not be in its lowest form.", "eV": {"r²SCAN+rVV10": 1.13, "HSE06-D3(BJ)": 1.23, "rev-vdW-DF2": 0.92, "RPBE": 0.47, "ωB97M-V": 1.24}, "agreement": "The slab's 4 methods with dispersion agree on the sign, and span 0.32 eV, or 28% of r²SCAN+rVV10's value. RPBE, without dispersion, has the same sign as r²SCAN+rVV10.", "zero_point_term_to_add_eV": {"r²SCAN+rVV10": -0.07}}, {"quantity": "reaction energy to the lowest product found", "definition": "The same equation's energy, to the lowest product of a separate search over sites and conformers, which a learned potential proposed and DFT relaxed. No path to that product was calculated. This case's series take this value. Its route or site, before it relaxed: with the Ga set on two O of the face's, in a search over the places beside its anchor. In it O127 is bonded to Ga138, In107, In108 and In117; O130 is bonded to H137, In109 and In115; Ga138 is bonded to O128, O127, C143 and O124.", "eV": {"r²SCAN+rVV10": 0.5, "HSE06-D3(BJ)": 0.66, "rev-vdW-DF2": 0.34, "RPBE": -0.08, "ωB97M-V": 0.61}, "agreement": "The slab's 4 methods with dispersion agree on the sign, and span 0.32 eV, or 64% of r²SCAN+rVV10's value. RPBE, without dispersion, has the opposite sign to r²SCAN+rVV10."}, {"quantity": "reaction energy before anything leaves", "definition": "The energy of the path's end less that of the surface before the step.", "eV": {"r²SCAN+rVV10": 0.9, "HSE06-D3(BJ)": 0.98, "rev-vdW-DF2": 0.73, "RPBE": 0.56, "ωB97M-V": 1.01}, "agreement": "The slab's 4 methods with dispersion agree on the sign, and span 0.28 eV, or 31% of r²SCAN+rVV10's value. RPBE, without dispersion, has the same sign as r²SCAN+rVV10.", "zero_point_term_to_add_eV": {"r²SCAN+rVV10": -0.02}}, {"quantity": "desorption energy of what leaves", "definition": "The energy of the products apart less that of the path's end. It includes the surface's relaxation afterwards, and no barrier to it was searched for.", "eV": {"r²SCAN+rVV10": 0.23, "HSE06-D3(BJ)": 0.25, "rev-vdW-DF2": 0.19, "RPBE": -0.09, "ωB97M-V": 0.23}, "agreement": "The slab's 4 methods with dispersion agree on the sign, and span 0.06 eV, or 26% of r²SCAN+rVV10's value. RPBE, without dispersion, has the opposite sign to r²SCAN+rVV10.", "zero_point_term_to_add_eV": {"r²SCAN+rVV10": -0.04}}], "rate_constants": {"about": "log₁₀ of rates in s⁻¹ over one saddle at one site, by harmonic transition-state theory. Each takes its method's energies, and r²SCAN+rVV10's quantum vibrations of the atoms that the zero-point terms cover, with those under 50 cm⁻¹ raised to that. The spread is that of the methods with dispersion. It isn't the whole error, since tunnelling, other paths, anharmonic motion and the other atoms' entropy are left out. None is given where a barrier is too low for the theory, or from a molecule that the method binds by under 3kT. They haven't been checked against measurements, and aren't rates of growth or etching.", "tables": [{"of": "From the surface before the step over saddle 1.", "rates": [{"celsius": 100, "log10_per_second": {"r²SCAN+rVV10": -6.0, "HSE06-D3(BJ)": -7.6, "rev-vdW-DF2": -4.4, "RPBE": -4.5, "ωB97M-V": -9.4}, "spread_in_decades": 5.0}, {"celsius": 200, "log10_per_second": {"r²SCAN+rVV10": -2.0, "HSE06-D3(BJ)": -3.3, "rev-vdW-DF2": -0.8, "RPBE": -0.9, "ωB97M-V": -4.7}, "spread_in_decades": 3.9}, {"celsius": 300, "log10_per_second": {"r²SCAN+rVV10": 0.6, "HSE06-D3(BJ)": -0.5, "rev-vdW-DF2": 1.6, "RPBE": 1.5, "ωB97M-V": -1.7}, "spread_in_decades": 3.3}, {"celsius": 400, "log10_per_second": {"r²SCAN+rVV10": 2.4, "HSE06-D3(BJ)": 1.5, "rev-vdW-DF2": 3.3, "RPBE": 3.2, "ωB97M-V": 0.5}, "spread_in_decades": 2.8}]}, {"of": "Backwards from the path's end over saddle 1. The molecule can desorb instead, so this doesn't rank gases by how readily they react.", "rates": [{"celsius": 100, "log10_per_second": {"r²SCAN+rVV10": 4.3, "HSE06-D3(BJ)": 3.7, "rev-vdW-DF2": 3.6, "RPBE": null, "ωB97M-V": 2.4}, "spread_in_decades": 1.9}, {"celsius": 200, "log10_per_second": {"r²SCAN+rVV10": 5.6, "HSE06-D3(BJ)": 5.2, "rev-vdW-DF2": 5.1, "RPBE": null, "ωB97M-V": 4.1}, "spread_in_decades": 1.5}, {"celsius": 300, "log10_per_second": {"r²SCAN+rVV10": 6.5, "HSE06-D3(BJ)": 6.1, "rev-vdW-DF2": null, "RPBE": null, "ωB97M-V": 5.3}}, {"celsius": 400, "log10_per_second": {"r²SCAN+rVV10": 7.1, "HSE06-D3(BJ)": 6.8, "rev-vdW-DF2": null, "RPBE": null, "ωB97M-V": 6.1}}]}]}, "notes": ["Where two minima follow each other on the path, the saddle between them wasn't located. They can differ in conformation or in bonding."], "states": {"about": "All of these are r²SCAN+rVV10's, unless a key names another method. An atom's number is its place in the cell, and a bonded neighbour is any atom within about 1.3 times the sum of the covalent radii, which at a saddle can be a mere contact. Energies count from the surface before the step, with any arriving gas far away. An imaginary wavenumber is from DFT's curvature along a direction that the optimiser's model gave, so its size is a lower limit. Stiff vibrations are the harmonic ones above 1300 cm⁻¹, of the atoms around the reacting bonds alone. A slab's gap and edges are those of the whole thin slab at its k-points, surface states and underside included, so they aren't the material's own. Where a molecule has no bound empty level, its LUMO is a state of its box. The dipole is the whole cell's, and is positive where its positive end is on top.", "in_order": [{"state": "the surface before the step", "is": "a minimum", "energy_eV": 0.0, "lengths_Å": {"H133–C139": 2.53, "Ga138–O124": 4.12, "O127–H133": 0.97, "Ga138–C139": 1.97}, "bonded_neighbours_Å": {"O124": "In114 2.11, In107 2.11, In115 2.19", "O127": "H133 0.97, In117 2.28, In108 2.30, In107 2.40", "H133": "O127 0.97", "Ga138": "O128 1.92, O130 1.98, C143 1.95, C139 1.97", "C139": "H140 1.09, H141 1.09, H142 1.10, Ga138 1.97"}, "bader_charges_e": {"O124": -1.27, "O127": -1.27, "H133": 0.58, "Ga138": 1.54, "C139": -0.41}, "gap_eV": {"r²SCAN+rVV10": 1.71, "HSE06-D3(BJ)": 2.6}, "band_edges_from_the_vacuum_eV": {"r²SCAN+rVV10": {"highest_filled": -6.08, "lowest_empty": -4.37}, "HSE06-D3(BJ)": {"highest_filled": -6.68, "lowest_empty": -4.09}}, "dipole_e_Å": -0.37}, {"state": "the path's start", "is": "a minimum", "energy_eV": 0.0, "lengths_Å": {"H133–C139": 2.56, "Ga138–O124": 4.12, "O127–H133": 0.97, "Ga138–C139": 1.97}}, {"state": "saddle 1", "is": "a saddle", "energy_eV": 1.5, "lengths_Å": {"H133–C139": 1.3, "Ga138–O124": 3.81, "O127–H133": 1.38, "Ga138–C139": 2.27}, "angles_deg": {"O127–H133–C139": 161, "Ga138–C139–H133": 80, "C139–Ga138–O124": 72}, "imaginary_wavenumber_per_cm": 1063, "bonded_neighbours_Å": {"O124": "In114 2.11, In107 2.13, In115 2.20", "O127": "In108 2.19, In117 2.26, In107 2.27", "H133": "C139 1.30", "Ga138": "O128 1.83, O130 1.90, C143 1.94, C139 2.27", "C139": "H142 1.09, H141 1.10, H140 1.10, H133 1.30, Ga138 2.27"}, "bader_charges_e": {"O124": -1.28, "O127": -1.26, "H133": 0.41, "Ga138": 1.64, "C139": -0.44}, "gap_eV": {"r²SCAN+rVV10": 1.74, "HSE06-D3(BJ)": 2.7}, "dipole_e_Å": -0.09}, {"state": "intermediate 1", "is": "a minimum", "energy_eV": 1.0, "lengths_Å": {"H133–C139": 1.09, "Ga138–O124": 4.08, "O127–H133": 2.36, "Ga138–C139": 2.94}}, {"state": "intermediate 2", "is": "a minimum", "energy_eV": 1.03, "lengths_Å": {"H133–C139": 1.09, "Ga138–O124": 3.77, "O127–H133": 2.45, "Ga138–C139": 4.46}}, {"state": "saddle 2", "is": "a saddle", "energy_eV": 1.1, "lengths_Å": {"H133–C139": 1.09, "Ga138–O124": 2.83, "O127–H133": 2.49, "Ga138–C139": 4.49}, "angles_deg": {"O127–H133–C139": 159, "Ga138–C139–H133": 32, "C139–Ga138–O124": 117}, "imaginary_wavenumber_per_cm": 38, "bonded_neighbours_Å": {"O124": "In114 2.15, In107 2.17, In115 2.20", "O127": "In108 2.16, In117 2.17, In107 2.18", "H133": "C139 1.09", "Ga138": "O128 1.80, O130 1.87, C143 1.92", "C139": "H140 1.09, H141 1.09, H133 1.09, H142 1.09"}, "bader_charges_e": {"O124": -1.28, "O127": -1.27, "H133": 0.03, "Ga138": 1.61, "C139": -0.04}, "gap_eV": {"r²SCAN+rVV10": 1.65, "HSE06-D3(BJ)": 2.62}, "dipole_e_Å": -0.11, "other_bonds_since_the_reactants": "In105–O128 parted"}, {"state": "the path's end", "is": "a minimum", "energy_eV": 0.9, "lengths_Å": {"H133–C139": 1.09, "Ga138–O124": 2.03, "O127–H133": 2.45, "Ga138–C139": 4.66}, "bonded_neighbours_Å": {"O124": "Ga138 2.03, In114 2.21, In107 2.21, In115 2.33", "O127": "In117 2.13, In108 2.15, In107 2.16", "H133": "C139 1.09", "Ga138": "O128 1.88, O130 1.92, O124 2.03, C143 1.93", "C139": "H140 1.09, H141 1.09, H133 1.09, H142 1.09"}, "bader_charges_e": {"O124": -1.3, "O127": -1.26, "H133": 0.04, "Ga138": 1.67, "C139": -0.04}, "gap_eV": {"r²SCAN+rVV10": 1.59, "HSE06-D3(BJ)": 2.55}, "dipole_e_Å": -0.46, "other_bonds_since_the_reactants": "In105–O128 parted"}, {"state": "the surface after the step", "is": "a minimum", "lengths_Å": {"Ga138–O124": 2.03}, "stiff_vibrations_per_cm": [1449, 1453, 3047, 3133, 3138, 3799], "bonded_neighbours_Å": {"O124": "Ga138 2.03, In114 2.21, In107 2.21, In115 2.34", "O127": "In117 2.12, In108 2.15, In107 2.16", "Ga138": "O128 1.88, O130 1.92, O124 2.03, C143 1.93"}, "bader_charges_e": {"O124": -1.3, "O127": -1.26, "Ga138": 1.67}, "gap_eV": {"r²SCAN+rVV10": 1.58, "HSE06-D3(BJ)": 2.54}, "band_edges_from_the_vacuum_eV": {"r²SCAN+rVV10": {"highest_filled": -6.05, "lowest_empty": -4.47}, "HSE06-D3(BJ)": {"highest_filled": -6.73, "lowest_empty": -4.2}}, "dipole_e_Å": -0.46, "other_bonds_since_the_reactants": "In105–O128 parted"}, {"state": "the leaving gas", "is": "a molecule of CH₄", "lengths_Å": {"H133–C139": 1.09}, "bonded_neighbours_Å": {"H133": "C139 1.09", "C139": "H133 1.09, H142 1.09, H140 1.09, H141 1.09"}, "bader_charges_e": {"H133": -0.01, "C139": 0.02}, "homo_lumo_gap_eV": {"r²SCAN+rVV10": 9.74, "HSE06-D3(BJ)": 10.18}}]}, "structures": {"about": "Positions in Å of the reacting groups and the atoms that hold them, with the vacuum along +z. The slab is periodic in its plane, so two bonded atoms may be printed a cell apart. The minima and saddles are r²SCAN+rVV10's.", "the path's start": "In107 12.65 3.08 14.09; In108 14.31 -0.03 14.24; In114 8.94 2.95 14.48; In115 10.97 0.19 14.40; In117 16.20 2.94 14.47; O124 10.89 2.31 14.95; O127 14.35 1.96 15.38; O128 12.72 -1.02 15.31; O130 10.31 -0.42 16.39; H133 14.19 1.94 16.33; Ga138 12.06 -1.00 17.11; C139 12.79 0.60 18.00; H140 12.46 0.70 19.04; H141 12.47 1.49 17.46; H142 13.89 0.57 18.03; C143 11.91 -2.83 17.79", "saddle 1": "In107 12.72 3.05 14.13; In108 14.34 0.03 14.18; In114 8.93 2.97 14.47; In115 10.97 0.22 14.35; In117 16.14 2.90 14.53; O124 10.88 2.33 14.94; O127 14.27 1.90 15.32; O128 12.77 -0.96 15.33; O130 10.63 0.08 16.57; H133 13.68 1.50 16.50; Ga138 12.38 -0.47 17.05; C139 13.30 1.49 17.75; H140 12.35 1.34 18.29; H141 13.34 2.58 17.69; H142 14.11 1.15 18.40; C143 12.71 -1.64 18.55", "saddle 2": "In107 12.77 3.04 14.15; In108 14.33 0.10 14.28; In114 8.99 2.94 14.49; In115 10.95 0.19 14.26; In117 16.13 2.91 14.53; O124 10.95 2.25 15.02; O127 14.32 2.00 15.29; O128 12.68 -0.62 15.52; O130 10.30 -0.10 16.51; H133 15.53 1.27 17.33; Ga138 12.07 0.41 16.86; C139 16.37 1.01 17.98; H140 16.42 1.74 18.79; H141 17.29 1.05 17.41; H142 16.22 0.03 18.42; C143 12.68 1.38 18.39", "the path's end": "In107 12.80 3.06 14.12; In108 14.26 0.13 14.38; In114 9.00 2.92 14.50; In115 10.95 0.11 14.25; In117 16.14 2.92 14.53; O124 11.01 2.26 15.15; O127 14.33 2.09 15.28; O128 12.55 -0.23 15.64; O130 10.10 0.03 16.46; H133 15.31 1.30 17.38; Ga138 11.69 1.09 16.66; C139 16.15 1.03 18.02; H140 16.22 1.74 18.84; H141 17.08 1.07 17.44; H142 16.01 0.03 18.43; C143 12.28 1.99 18.26"}, "notes_on_the_results": {"doubts": ["Another proposed path, which might be lower, came to nothing in DFT. The path has a hump, at which no saddle was found.", "The step draws O128 and O124, which are to hold Ga138, from 3.8 to 3.0 Å apart. Its energies include any strain of that, and may be far lower at a closer pair."]}, "run_times": ["search for the lowest product with the learned potential PET-MAD and D3(BJ), 2 runs (146 to 151 atoms): 515 to 968 s each on 16 vCPUs (AMD EPYC).", "first guesses at the step's saddles with the learned potential PET-MAD and D3(BJ), 2 runs (146 to 151 atoms): 598 to 649 s each on 16 vCPUs (AMD EPYC, Intel Xeon).", "relaxations with a learned potential, and not DFT, 2 runs (141 to 146 atoms): 8 to 54 s each on one shared H100.", "checks of the proposed structures with the learned potential PET-MAD and D3(BJ), 3 runs (146 to 151 atoms): 47 to 138 s each on 8 vCPUs (AMD EPYC, Intel Xeon).", "r²SCAN+rVV10 relaxation in our DFT code, with the learned potential PET-MAD choosing the steps, 13 runs (138 to 146 atoms): 49 to 283 s each on 16 vCPUs (AMD EPYC, Intel Xeon).", "r²SCAN+rVV10 single point in our DFT code, with a search for lower electronic states, 20 runs (138 to 146 atoms): 71 to 448 s each on 16 vCPUs (AMD EPYC, Intel Xeon, Intel Xeon 6975P-C).", "r²SCAN+rVV10 relaxation of a molecule in our DFT code, with the learned potential PET-MAD choosing the steps, 3 runs (5 to 13 atoms): 21 to 44 s each on 8 vCPUs (AMD EPYC, Intel Xeon).", "r²SCAN+rVV10 single point of a molecule in our DFT code, with a search for lower electronic states, 3 runs (5 to 13 atoms): 16 to 76 s each on 8 vCPUs (AMD EPYC, Intel Xeon).", "relaxations with the learned potential PET-MAD and D3(BJ), 2 runs (141 to 146 atoms): 88 to 119 s each on 16 vCPUs (AMD EPYC, Intel Xeon).", "search for the step's paths with the learned potential PET-MAD and D3(BJ) (146 atoms): 5,403 s on 16 vCPUs (AMD EPYC).", "searches for saddles and their ends with a learned potential, and not DFT, 3 runs (146 atoms): 31 to 279 s each on one shared H100.", "turning groups about their bonds, with no energies: 4 s on 4 vCPUs (AMD EPYC).", "r²SCAN+rVV10 search for saddles and their ends in our DFT code, with the learned potential PET-MAD choosing the steps (146 atoms): 8,972 s on 16 vCPUs (Intel Xeon).", "rev-vdW-DF2 single point in our DFT code, with a search for lower electronic states, 2 runs (141 to 146 atoms): 124 to 176 s each on 16 vCPUs (Intel Xeon).", "RPBE single point in our DFT code, with a search for lower electronic states, 2 runs (141 to 146 atoms): 139 to 257 s each on 16 vCPUs (Intel Xeon).", "HSE06-D3(BJ) single point in our DFT code, with a search for lower electronic states, 2 runs (141 to 146 atoms): 21 s each on one H100.", "ωB97M-V single point in our DFT code, with a search for lower electronic states, 2 runs (141 to 146 atoms): 38 to 40 s each on one H100.", "rev-vdW-DF2 single point of a molecule in our DFT code, with a search for lower electronic states (5 atoms): 18 s on 8 vCPUs (AMD EPYC).", "RPBE single point of a molecule in our DFT code, with a search for lower electronic states (5 atoms): 10 s on 8 vCPUs (AMD EPYC).", "HSE06-D3(BJ) single point of a molecule in our DFT code, with a search for lower electronic states (5 atoms): 17 s on 8 vCPUs (AMD EPYC).", "ωB97M-V single point of a molecule in our DFT code, with a search for lower electronic states (5 atoms): 52 s on 8 vCPUs (AMD EPYC).", "rev-vdW-DF2 single points on 4 structures in our DFT code, with a search for lower electronic states (146 atoms): 295 s on 16 vCPUs (AMD EPYC).", "RPBE single points on 4 structures in our DFT code, with a search for lower electronic states (146 atoms): 418 s on 16 vCPUs (Intel Xeon).", "HSE06-D3(BJ) single points on 4 structures in our DFT code, with a search for lower electronic states (146 atoms): 101 s on one H100.", "ωB97M-V single points on 4 structures in our DFT code, with a search for lower electronic states (146 atoms): 171 s on one H100.", "r²SCAN+rVV10 force constants by finite differences in our DFT code, 5 runs (141 to 146 atoms): 1,491 to 3,702 s each on 16 vCPUs (AMD EPYC, Intel Xeon).", "r²SCAN+rVV10 force constants by finite differences in our DFT code (5 atoms): 98 s on 8 vCPUs (AMD EPYC)."]}